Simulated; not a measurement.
{"fragment": "cyclo[CCCCHCHCH]", "formula": "C6H3", "face": "Ir(211)", "about": "Part of a network of reactions for the thermal atomic layer deposition of Ir on itself. The slab was cut from the crystal at rev-vdW-DF2's lattice (a = 3.859 Å), and is 8.5 Å thick, with its lowest 50% of atoms held. It has (111) terraces three atoms wide, between (100) steps. In rev-vdW-DF2's tests of this slab with Cl, CO and an adatom, a finer k-mesh than the energies' moved an energy of adsorption by up to 0.008 eV (0.4%), a wider cell (where the site was the same) by 0.009 eV (0.5%), and more held layers by 0.02 eV (1.2%), where the percentages are of those energies' mean size.", "method": "Plane-wave PAW DFT. rev-vdW-DF2 made the structures and vibrations, from starts that learned potentials proposed, and r²SCAN+rVV10, optB88-vdW and RPBE are single points on those structures. optB88-vdW is close kin to rev-vdW-DF2, so their agreement shows little, and RPBE has no dispersion, so it binds large fragments too weakly. A star marks what is adsorbed. Each fragment is alone in its cell on a clean face, where a film that grows is crowded and rough. Energies are electronic, with no zero-point energy unless they say so. The slab is Ir72, with its lowest 36 atoms held, in a cell of 1.09 nm² by 25 Å, with a dipole correction. Its k-mesh is 2×2 shifted for structures and 3×3 shifted for energies, which are extrapolated from a Gaussian smearing of 0.2 eV. Each energy had a search for lower electronic states. rev-vdW-DF2's also tested for a magnet, and the other methods have spin only where it found one. Free molecules and solids were relaxed in rev-vdW-DF2 too, in cells and meshes of their own, and each method has one cutoff for them and the slab. Atoms count as bonded within 1.22 times the sum of their covalent radii plus 0.1 Å, and hollows of different stacking aren't told apart. Wavenumbers are with the slab held still, so by the reduced mass the stretch of a bond to one of its atoms is too low, by up to about half where that atom is much the lighter.", "search": "The learned potential PET-MAD relaxed 112 starts, which were made by docking it at random sites. It then tried 96 changes to the lowest. Another learned potential relaxed 144 more starts. DFT relaxed 2 of the proposed structures.", "known_errors": ["Against 9 binding energies of H, O and small molecules on Ru, Rh and Ir, derived from measurements, the mean absolute error was 0.33 eV (29% of the mean size) in rev-vdW-DF2, 0.49 (43%) in r²SCAN+rVV10, 0.33 (29%) in optB88-vdW and 0.29 (25%) in RPBE. In rev-vdW-DF2, all of them were too strong. RPBE's error is mostly that of NH₃ and two alkanes, which it binds too weakly or not at all. In rev-vdW-DF2, 7 differences between them of over 0.2 eV (0.61 on average) were 25% off, and 100% had the right sign. So rev-vdW-DF2 missed our pass mark (0.2 eV and 25%, with differences under 50% off and 85% right in sign). Trends between faces are barely tested. No measured case had a halogen, a precursor or a large ligand, or was on Mo or a compound.", "A random 75 early fragments were searched again, about three times as hard and from another seed. In rev-vdW-DF2 that found a state over 0.1 eV lower (3% of a mean formation energy) in 6 of them, by at most 0.8 eV. The larger ones among them had had about 50 to 65 starts on PET-MAD, where later ones have 112."], "first_starts_that_became_something_else_on_PET-MAD": {"cyclo[CCCCCHCH]* + H*": 2, "CCHCHCHCC*": 1, "[C]1[C][C]2[CH][CH]2[CH]1*": 1, "cyclo[CCCCHCCH]* + H*": 1}, "formation_energy_eV": {"reaction": "6 CH4(g) → cyclo[CCCCHCHCH]* + 10.5 H2(g)", "rev-vdW-DF2": 6.01, "r²SCAN+rVV10": 6.71, "optB88-vdW": 6.11, "RPBE": 7.87, "range": "1.86 eV, 28% of their mean size (0.70 eV without RPBE)", "signs": "agree"}, "in_rev-vdW-DF2": {"bonded": "C to 2 Ir (×2); C to 1 Ir", "bonds_to_the_slab_Å": {"C1–Ir(s)": [2.15, 2.15], "C2–Ir(s)": [2.1, 2.1], "C9–Ir(s)": [1.99]}, "own_bonds_Å": {"C1–C2": 1.45, "C2–C3": 1.43, "C3–H4": 1.09, "C3–C5": 1.39, "C5–H6": 1.09, "C5–C7": 1.42, "C7–H8": 1.09, "C1–C9": 1.43, "C7–C9": 1.38}, "bader_charge_e": -0.46, "bader_charges_e": {"C1": -0.21, "C2": -0.24, "C3": -0.0, "H4": 0.05, "C5": -0.0, "H6": 0.04, "C7": 0.01, "H8": 0.04, "C9": -0.14}, "work_function_eV": {"clean": 5.53, "with_it": 4.87}, "d_band_centre_of_the_bonded_atoms_when_clean_eV": -2.1, "largest_move_of_a_slab_atom_Å": 0.15, "wavenumbers_cm-1": "58 168 196 278 281 311 373 463 628 638 680 727 856 906 950 973 1022 1078 1145 1245 1319 1338 1427 1512 3071 3085 3094", "poses_and_their_eV_above_it_on_the_structures_mesh": [["C to 2 Ir (×2); C to 1 Ir", 0.0], ["C to 2 Ir (×2); C to 1 Ir (×2)", 0.08]], "structure_Å": "C1 0.00 0.00 0.39; C2 -0.77 -0.95 1.17; C3 -0.70 -0.85 2.59; H4 -1.26 -1.54 3.21; C5 0.10 0.13 3.17; H6 0.14 0.19 4.26; C7 0.86 1.06 2.41; H8 1.47 1.81 2.91; C9 0.80 0.99 1.03; Ir(s) -1.02 0.90 -1.28; Ir(s) 1.08 -0.82 -1.28; Ir(s) -0.41 -2.69 0.04; Ir(s) -2.55 -0.94 0.04; Ir(s) 1.50 1.84 -0.63"}, "run_times": ["a search for a fragment's poses with the learned potential PET-MAD (81 atoms): 1,037 s on 16 vCPUs (Intel Xeon).", "relaxations with a learned potential, and not DFT (81 atoms): 24 s on one shared H100.", "rev-vdW-DF2 relaxation of a slab, 3 runs (72 to 81 atoms): 37 to 182 s each on 16 vCPUs (AMD EPYC).", "rev-vdW-DF2 single point on a slab, with a search for lower electronic states, 4 runs (72 to 81 atoms): 23 to 1,946 s each on 16 vCPUs (AMD EPYC, Intel Xeon).", "r²SCAN+rVV10 single point on a slab, with a search for lower electronic states, 2 runs (72 to 81 atoms): 120 to 465 s each on 16 vCPUs (AMD EPYC, Intel Xeon).", "optB88-vdW single point on a slab, with a search for lower electronic states, 2 runs (72 to 81 atoms): 48 to 55 s each on 16 vCPUs (AMD EPYC).", "RPBE single point on a slab, with a search for lower electronic states, 2 runs (72 to 81 atoms): 37 to 39 s each on 16 vCPUs (AMD EPYC).", "rev-vdW-DF2 force constants of an adsorbate by finite differences in the DFT code, 2 runs (81 atoms): 441 to 567 s each on 16 vCPUs (AMD EPYC)."]}